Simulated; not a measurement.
{"material": "ZrN on Ga₂AsP(110)", "family": "semiconductors under one contact", "design": {"semiconductor": "Ga2AsP", "face": "(110)", "contact": "ZrN"}, "name": "ZrN on Ga₂AsP(110)", "semiconductor": "Ga2AsP", "semiconductor_face": "(110)", "contact": "ZrN", "contact_structure": "rock salt", "contact_space_group": "Fm-3m", "spin": "none, so any magnetic order is left out", "terminating_element": null, "segregated_element": null, "method": "Periodic cells of alternating semiconductor and contact, each with two interfaces and its own orientation of the contact, which takes the strain. The learned potential PET-MAD chose each cell's endings and arrangement. Our DFT code then relaxed all but the semiconductor's middle in r²SCAN (PAW, 480 eV). A barrier joins r²SCAN's Fermi level to the bulk's HSE06 band edges through the electrostatic potential in that middle, with spin–orbit coupling in the valence edge. It and the interface energy are means of the cell's two interfaces. The interface energy is against the bulk semiconductor and the strained contact, whose strain energy is the learned potential's, at the chemical potentials given, and against the pure element for any added atoms. A relaxation has settled once its forces are under 0.12 eV/Å and the next step promises under 0.03 eV, or once they are under 0.35 eV/Å and two steps have gained under 0.03 eV.", "check_against_measurements": {"summary": "The calculated electron barriers were compared with 84 published values, for cleanly laid metals and a few silicides on 16 semiconductors, and their difference between two semiconductors under one contact was 0.42 eV off (root mean square), or 0.38 eV without two partly finished cases. Diamond, SiC, GaN and ZnO were then set aside, as their barriers had been 0.6 to 1.2 eV off in separate checks of changing the contact, and on the other eleven it was 0.30 eV off, against 0.58 eV for predicting none, with barriers that were 0.16 eV too low on average, and nearly 0.4 eV on ZnS, ZnTe and CdTe. The difference between two contacts on one III–V crystal was worse than predicting none, and so was that between two nitrides or other such compounds on Si or Ge. On Ge, counting a later comparison, six of the seven contacts that were calculated under 0.35 eV measure 0.49 to 0.60. The ordered alloys, InAs, GaSb, AlSb, AlP, BP, BAs, BeTe, CdSe, the polar faces of CdS, compound contacts on any of these but Si and Ge, hole barriers, interface energies and the effect of changing the face are unchecked.", "properties": {"electron barrier": {"bar": "missed, with an error in a change of 0.42 eV, against a bar of 0.40 and 1.50 for predicting no change, once two partly finished cases are counted", "least_change_taken_as_resolved": "0.45 eV"}}, "failed": {"a barrier's change between two contacts on one III–V crystal": "an error in a change of 0.22 eV, against a bar of 0.40 and 0.17 for predicting no change", "a barrier's change between two nitrides or other such compounds on Si or Ge": "an error in a change of 0.36 eV, against a bar of 0.40 and 0.26 for predicting no change"}}, "notes": ["arsenic's chemical potential is against its layers as r²SCAN relaxed them, which lie much further apart than in grey arsenic", "every interface is clean and at 0 K; the search lets the outer 3 to 4 Å of each crystal mix, which for a reactive metal can take up most or all of the contact, as that may be only 11 Å thick", "the search is short and can miss the lowest arrangement, and the barriers have no image lowering or band bending", "the k-mesh is shifted to leave out the zone's centre, so states at a band's very edge aren't sampled; a negative barrier means that the Fermi level lies in the band, and its size is rough", "VASP supplied the band edges' small steps from the k-mesh to the true extrema, and the spin–orbit shift", "Ga₂AsP is an ordered crystal, which stands for the alloy with equal parts"], "electron_barrier_eV": 0.94, "hole_barrier_eV": 0.86, "hse06_band_gap_eV": 1.81, "interface_energy_J_per_m2": 1.7, "values_are": "means over the cells", "cells_without_a_result": 0, "barrier_standard_error_eV": 0.08, "barrier_standard_error_is": "from these cells' scatter", "chemical_potentials_against_the_elements_eV": {"Ga": -0.32, "As": -0.64, "P": -0.64, "Zr": -1.94, "N": -1.94}, "cells": [{"contact_face": "(111)", "contact_strains_percent": [1.0, -1.0], "area_angstrom2": 109.3, "formula": "As36Ga70N60P35Zr70", "electron_barrier_eV": 0.83, "hole_barrier_eV": 0.97, "interface_energy_J_per_m2": 1.69, "k_mesh": [4, 2, 1], "largest_force_eV_per_angstrom": 0.117, "relaxation_settled": true, "thickest_mixed_layer_angstrom": 0.0, "contact_atoms": 130, "contact_atoms_over_3.6_angstrom_from_the_semiconductors": 97, "structure_from_the_learned_potential": {"lattice_angstrom": [[-7.861, 5.561, 0.0], [-3.93, -11.122, 0.0], [1.222, 2.352, 43.302]], "species": ["Zr", "Zr", "Zr", "Zr", "Zr", "Zr", "Zr", "Zr", "Zr", "Zr", "Zr", "Zr", "N", "N", "N", "N", "N", "N", "N", "N", "N", "N", "N", "N", "Zr", "Zr", "Zr", "Zr", "Zr", "Zr", "Zr", "Zr", "Zr", "Zr", "Zr", "Ga", "P", "P", "P", "P", "P", "Ga", "Ga", "Ga", "Ga", "As", "Ga", "Ga", "Ga", "Ga", "Ga", "As", "As", "As", "As", "P", "P", "P", "Ga", "P", "P", "Ga", "Ga", "Ga", "Ga", "Ga", "Ga", "Ga", "Ga", "Ga", "As", "As", "As", "As", "As", "Ga", "P", "Ga", "P", "Ga", "P", "Ga", "P", "Ga", "P", "As", "Ga", "As", "Ga", "As", "Ga", "As", "Ga", "As", "Ga", "Ga", "P", "Ga", "P", "Ga", "P", "Ga", "P", "Ga", "P", "As", "Ga", "As", "Ga", "As", "Ga", "As", "Ga", "As", "Ga", "Ga", "P", "Ga", "P", "Ga", "P", "Ga", "P", "Ga", "P", "As", "Ga", "As", "Ga", "As", "Ga", "As", "Ga", "As", "Ga", "Ga", "P", "Ga", "P", "Ga", "P", "Ga", "P", "Ga", "P", "As", "As", "As", "As", "Ga", "Ga", "As", "Ga", "Ga", "Ga", "P", "Ga", "Ga", "Ga", "P", "Ga", "P", "P", "Ga", "P", "Ga", "Ga", "Ga", "As", "Ga", "As", "As", "As", "As", "As", "Ga", "Zr", "Zr", "Zr", "Zr", "Zr", "Zr", "Zr", "Zr", "Zr", "Zr", "Zr", "N", "N", "N", "N", "N", "N", "N", "N", "N", "N", "N", "N", "Zr", "Zr", "Zr", "Zr", "Zr", "Zr", "Zr", "Zr", "Zr", "Zr", "Zr", "Zr", "N", "N", "N", "N", "N", "N", "N", "N", "N", "N", "N", "N", "Zr", "Zr", "Zr", "Zr", "Zr", "Zr", "Zr", "Zr", "Zr", "Zr", "Zr", "Zr", "N", "N", "N", "N", "N", "N", "N", "N", "N", "N", "N", "N", "Zr", "Zr", "Zr", "Zr", "Zr", "Zr", "Zr", "Zr", "Zr", "Zr", "Zr", "Zr", "N", "N", "N", "N", "N", "N", "N", "N", "N", "N", "N", "N"], "cartesian_positions_angstrom": [[-7.516, 4.74, -18.619], [-2.214, 0.992, -18.61], [-2.873, -5.478, -18.604], [-5.474, -3.556, -18.596], [-3.212, -8.716, -18.596], [-7.776, 1.491, -18.59], [-8.09, -1.774, -18.564], [-2.553, -2.211, -18.564], [-5.865, -6.843, -18.56], [-5.146, -0.362, -18.549], [-4.805, 2.914, -18.535], [-8.419, -5.037, -18.528], [-9.591, -6.552, -17.355], [-6.558, -5.072, -17.317], [-3.984, -7.014, -17.325], [-9.197, -3.322, -17.289], [-8.84, -0.103, -17.286], [-5.909, 1.384, -17.289], [-6.87, -8.421, -17.26], [-8.553, 3.177, -17.224], [-3.303, -0.503, -17.22], [-4.302, -10.206, -17.218], [-3.627, -3.795, -17.213], [-6.262, -1.922, -17.19], [-4.817, -5.302, -16.08], [-1.775, -3.978, -16.031], [-10.264, -4.917, -16.037], [-5.122, -8.528, -16.025], [-6.667, 3.12, -16.016], [-9.99, -1.629, -16.002], [-6.959, -0.156, -15.988], [-4.049, 1.238, -15.956], [-1.475, -0.64, -15.901], [-4.375, -2.106, -15.902], [-7.384, -3.494, -15.878], [-8.262, -5.863, -14.251], [-2.186, -2.444, -14.135], [-5.514, -3.879, -14.011], [-6.037, 1.556, -14.023], [-9.607, -3.445, -13.971], [-2.196, 1.369, -13.951], [-8.449, -0.962, -13.881], [-3.607, -6.203, -13.867], [-7.396, 4.997, -13.83], [-3.97, -0.355, -13.744], [-7.879, -6.949, -12.009], [-5.944, -8.468, -11.9], [-5.853, 2.62, -11.87], [-5.806, -2.922, -11.834], [-1.986, -2.547, -11.749], [-9.783, -2.874, -11.642], [-3.932, -7.069, -11.686], [-7.796, -1.485, -11.66], [-7.732, 4.175, -11.632], [-4.023, -1.289, -11.554], [-1.97, -4.156, -9.95], [-5.895, -4.231, -9.864], [-1.978, 1.403, -9.851], [-7.839, -5.605, -9.919], [-5.896, 1.435, -9.812], [-9.783, -4.25, -9.77], [-7.842, 0.101, -9.818], [-3.922, -5.515, -9.807], [-7.854, 5.657, -9.732], [-3.961, 0.132, -9.645], [-1.965, -2.853, -7.9], [-5.91, -2.843, -7.887], [-5.875, -8.377, -7.873], [-9.793, -2.831, -7.845], [-5.904, 2.774, -7.849], [-7.843, -6.96, -7.894], [-7.853, -1.371, -7.872], [-3.899, -6.957, -7.853], [-7.886, 4.173, -7.826], [-3.932, -1.423, -7.811], [-7.854, -5.523, -5.907], [-5.892, 1.397, -5.904], [-7.852, 0.047, -5.889], [-9.822, -4.18, -5.892], [-3.924, -5.516, -5.89], [-1.968, 1.399, -5.906], [-3.93, 0.048, -5.872], [-5.896, -4.176, -5.91], [-3.942, -11.065, -5.872], [-1.96, -4.176, -5.916], [-7.861, -6.951, -3.931], [-5.896, 2.732, -3.931], [-7.861, -1.39, -3.931], [-9.826, -2.83, -3.931], [-3.93, -6.951, -3.931], [-5.896, -8.391, -3.931], [-3.93, -1.39, -3.931], [-5.896, -2.83, -3.931], [-7.861, 4.171, -3.931], [-1.965, -2.83, -3.931], [-7.861, -5.512, -1.965], [-5.896, 1.39, -1.965], [-7.861, 0.049, -1.965], [-9.826, -4.171, -1.965], [-3.93, -5.512, -1.965], [-1.965, 1.39, -1.965], [-3.93, 0.049, -1.965], [-5.896, -4.171, -1.965], [-3.93, -11.073, -1.965], [-1.965, -4.171, -1.965], [-7.861, -6.951, 0.0], [-5.896, 2.732, 0.0], [-7.861, -1.39, 0.0], [-9.826, -2.83, 0.0], [-3.93, -6.951, 0.0], [-5.896, -8.391, 0.0], [-3.93, -1.39, 0.0], [-5.896, -2.83, 0.0], [-7.861, 4.171, 0.0], [-1.965, -2.83, 0.0], [-7.861, -5.512, 1.965], [-5.896, 1.39, 1.965], [-7.861, 0.049, 1.965], [-9.826, -4.171, 1.965], [-3.93, -5.512, 1.965], [-1.965, 1.39, 1.965], [-3.93, 0.049, 1.965], [-5.896, -4.171, 1.965], [-3.93, -11.073, 1.965], [-1.965, -4.171, 1.965], [-7.861, -6.951, 3.931], [-5.896, 2.732, 3.931], [-7.861, -1.39, 3.931], [-9.826, -2.83, 3.931], [-3.93, -6.951, 3.931], [-5.896, -8.391, 3.931], [-3.93, -1.39, 3.931], [-5.896, -2.83, 3.931], [-7.861, 4.171, 3.931], [-1.965, -2.83, 3.931], [-7.816, -5.519, 5.888], [-5.932, 1.367, 5.861], [-7.882, 0.001, 5.943], [-9.792, -4.204, 5.872], [-3.955, -5.531, 5.898], [-1.971, 1.384, 5.92], [-3.947, 0.066, 5.886], [-5.887, -4.137, 5.917], [-3.936, -11.065, 5.883], [-1.989, -4.202, 5.867], [-3.908, -7.083, 7.804], [-7.842, -7.02, 7.814], [-7.911, 4.162, 7.826], [-3.948, -1.296, 7.904], [-5.91, 2.787, 7.734], [-2.042, -2.758, 7.719], [-7.872, -1.386, 8.007], [-5.864, -2.763, 7.882], [-9.799, -2.874, 7.819], [-5.9, -8.476, 7.956], [-5.814, -4.419, 9.577], [-3.811, -5.656, 9.704], [-7.884, -5.573, 9.718], [-7.888, 0.338, 9.761], [-2.074, -4.047, 9.656], [-0.127, 0.005, 9.793], [-9.893, -4.3, 9.717], [-5.848, 1.538, 9.716], [-3.95, 0.109, 9.913], [-1.983, 1.455, 10.065], [-2.115, -3.059, 11.804], [-5.932, 2.51, 11.857], [-5.722, -4.31, 11.867], [-8.087, 4.232, 11.924], [-9.939, -3.553, 11.905], [-3.666, -6.594, 11.998], [-4.216, -1.144, 12.047], [-7.743, -6.302, 12.072], [-7.524, -2.543, 12.109], [-7.981, 0.472, 12.208], [-5.734, -9.018, 12.563], [-2.708, -4.748, 14.017], [-5.712, -6.166, 14.044], [-5.408, -2.802, 14.075], [-2.431, -1.412, 14.081], [-5.01, 0.432, 14.108], [-7.675, 2.31, 14.117], [-8.313, -4.268, 14.119], [-11.296, -5.517, 14.15], [-3.166, -8.011, 14.191], [-8.58, -7.519, 14.198], [-8.01, -1.043, 14.283], [-3.511, -2.99, 15.307], [-6.457, -4.416, 15.36], [-9.438, -5.812, 15.37], [-6.124, -1.108, 15.381], [-8.439, 4.004, 15.403], [-3.259, 0.194, 15.398], [-3.875, -6.254, 15.408], [-9.134, -2.574, 15.428], [-8.776, 0.746, 15.437], [-5.832, 2.106, 15.437], [-6.829, -7.582, 15.45], [-4.142, -9.5, 15.493], [-1.382, 0.134, 16.66], [-4.62, -4.54, 16.67], [-4.991, -7.809, 16.678], [-3.938, 1.933, 16.686], [-1.694, -3.131, 16.703], [-6.59, 3.822, 16.73], [-4.317, -1.326, 16.734], [-9.889, -0.831, 16.736], [-7.233, -2.701, 16.749], [-6.914, 0.573, 16.741], [-7.572, -5.893, 16.757], [-10.151, -4.085, 16.785], [-11.299, -5.612, 18.053], [-6.04, -9.32, 18.044], [-2.437, -1.434, 18.043], [-2.766, -4.68, 18.039], [-3.098, -7.932, 18.056], [-8.652, -7.474, 18.049], [-5.05, 0.409, 18.046], [-5.379, -2.855, 18.063], [-5.698, -6.071, 18.04], [-7.684, 2.273, 18.051], [-8.008, -0.98, 18.062], [-8.312, -4.208, 18.098], [-3.203, 0.262, 19.383], [-5.818, 2.116, 19.398], [-6.143, -1.129, 19.399], [-6.467, -4.369, 19.402], [-6.804, -7.61, 19.387], [-8.443, 3.972, 19.394], [-8.766, 0.73, 19.401], [-9.089, -2.515, 19.409], [-9.419, -5.763, 19.406], [-3.524, -2.983, 19.393], [-3.853, -6.222, 19.393], [-4.181, -9.468, 19.39], [-1.339, 0.116, 20.712], [-3.956, 1.973, 20.712], [-4.28, -1.274, 20.721], [-4.606, -4.52, 20.726], [-4.941, -7.758, 20.711], [-6.576, 3.82, 20.72], [-6.9, 0.575, 20.722], [-7.226, -2.666, 20.732], [-7.555, -5.912, 20.726], [-1.662, -3.128, 20.722], [-9.852, -0.811, 20.725], [-10.182, -4.056, 20.723], [-5.04, 0.436, 22.049], [-7.662, 2.281, 22.044], [-7.988, -0.962, 22.051], [-8.325, -4.206, 22.055], [-8.646, -7.446, 22.05], [-2.42, -1.42, 22.046], [-2.752, -4.665, 22.045], [-3.087, -7.91, 22.044], [-11.274, -5.596, 22.044], [-5.365, -2.808, 22.054], [-5.697, -6.058, 22.054], [-6.031, -9.3, 22.043], [-3.167, 0.304, 23.377], [-5.792, 2.136, 23.4], [-6.125, -1.118, 23.394], [-6.463, -4.348, 23.39], [-6.789, -7.593, 23.395], [-8.418, 3.992, 23.391], [-8.739, 0.734, 23.389], [-9.072, -2.507, 23.387], [-9.4, -5.74, 23.398], [-3.513, -2.957, 23.389], [-3.847, -6.2, 23.392], [-4.192, -9.471, 23.358]]}, "structure_relaxed_in_r2scan": {"lattice_angstrom": [[-7.861, 5.561, 0.0], [-3.93, -11.122, 0.0], [1.203, 2.348, 43.273]], "species": ["Zr", "Zr", "Zr", "Zr", "Zr", "Zr", "Zr", "Zr", "Zr", "Zr", "Zr", "Zr", "N", "N", "N", "N", "N", "N", "N", "N", "N", "N", "N", "N", "Zr", "Zr", "Zr", "Zr", "Zr", "Zr", "Zr", "Zr", "Zr", "Zr", "Zr", "Ga", "P", "P", "P", "P", "P", "Ga", "Ga", "Ga", "Ga", "As", "Ga", "Ga", "Ga", "Ga", "Ga", "As", "As", "As", "As", "P", "P", "P", "Ga", "P", "P", "Ga", "Ga", "Ga", "Ga", "Ga", "Ga", "Ga", "Ga", "Ga", "As", "As", "As", "As", "As", "Ga", "P", "Ga", "P", "Ga", "P", "Ga", "P", "Ga", "P", "As", "Ga", "As", "Ga", "As", "Ga", "As", "Ga", "As", "Ga", "Ga", "P", "Ga", "P", "Ga", "P", "Ga", "P", "Ga", "P", "As", "Ga", "As", "Ga", "As", "Ga", "As", "Ga", "As", "Ga", "Ga", "P", "Ga", "P", "Ga", "P", "Ga", "P", "Ga", "P", "As", "Ga", "As", "Ga", "As", "Ga", "As", "Ga", "As", "Ga", "Ga", "P", "Ga", "P", "Ga", "P", "Ga", "P", "Ga", "P", "As", "As", "As", "As", "Ga", "Ga", "As", "Ga", "Ga", "Ga", "P", "Ga", "Ga", "Ga", "P", "Ga", "P", "P", "Ga", "P", "Ga", "Ga", "Ga", "As", "Ga", "As", "As", "As", "As", "As", "Ga", "Zr", "Zr", "Zr", "Zr", "Zr", "Zr", "Zr", "Zr", "Zr", "Zr", "Zr", "N", "N", "N", "N", "N", "N", "N", "N", "N", "N", "N", "N", "Zr", "Zr", "Zr", "Zr", "Zr", "Zr", "Zr", "Zr", "Zr", "Zr", "Zr", "Zr", "N", "N", "N", "N", "N", "N", "N", "N", "N", "N", "N", "N", "Zr", "Zr", "Zr", "Zr", "Zr", "Zr", "Zr", "Zr", "Zr", "Zr", "Zr", "Zr", "N", "N", "N", "N", "N", "N", "N", "N", "N", "N", "N", "N", "Zr", "Zr", "Zr", "Zr", "Zr", "Zr", "Zr", "Zr", "Zr", "Zr", "Zr", "Zr", "N", "N", "N", "N", "N", "N", "N", "N", "N", "N", "N", "N"], "cartesian_positions_angstrom": [[-7.521, 4.732, -18.581], [-2.178, 0.983, -18.601], [-2.863, -5.48, -18.575], [-5.443, -3.559, -18.578], [-3.198, -8.721, -18.574], [-7.759, 1.487, -18.574], [-8.088, -1.781, -18.548], [-2.548, -2.241, -18.553], [-5.843, -6.85, -18.536], [-5.152, -0.355, -18.532], [-4.789, 2.909, -18.531], [-8.415, -5.047, -18.507], [-9.586, -6.567, -17.378], [-6.544, -5.076, -17.357], [-3.958, -7.014, -17.325], [-9.184, -3.318, -17.296], [-8.828, -0.125, -17.303], [-5.885, 1.409, -17.294], [-6.861, -8.445, -17.318], [-8.549, 3.182, -17.263], [-3.296, -0.501, -17.266], [-4.293, -10.23, -17.242], [-3.618, -3.801, -17.229], [-6.262, -1.934, -17.226], [-4.8, -5.312, -16.07], [-1.758, -3.976, -16.049], [-10.247, -4.913, -16.03], [-5.105, -8.553, -16.036], [-6.662, 3.09, -16.013], [-9.985, -1.641, -15.983], [-6.946, -0.159, -16.01], [-4.027, 1.244, -15.971], [-1.489, -0.656, -15.915], [-4.369, -2.111, -15.934], [-7.354, -3.507, -15.924], [-8.239, -5.979, -14.303], [-2.205, -2.469, -14.141], [-5.55, -3.844, -14.032], [-5.983, 1.559, -14.005], [-9.63, -3.43, -13.97], [-2.149, 1.337, -13.968], [-8.434, -0.931, -13.876], [-3.545, -6.195, -13.847], [-7.413, 5.13, -13.827], [-4.113, -0.302, -13.743], [-7.863, -6.952, -12.003], [-5.951, -8.498, -11.902], [-5.849, 2.648, -11.848], [-5.84, -2.924, -11.84], [-2.006, -2.528, -11.776], [-9.803, -2.884, -11.637], [-3.947, -7.077, -11.68], [-7.827, -1.484, -11.651], [-7.745, 4.195, -11.657], [-4.061, -1.278, -11.568], [-1.983, -4.132, -9.943], [-5.903, -4.222, -9.852], [-1.981, 1.4, -9.825], [-7.842, -5.602, -9.919], [-5.913, 1.444, -9.79], [-9.791, -4.252, -9.749], [-7.863, 0.111, -9.828], [-3.928, -5.512, -9.823], [-7.86, 5.645, -9.737], [-3.975, 0.137, -9.66], [-1.98, -2.849, -7.9], [-5.919, -2.84, -7.891], [-5.88, -8.377, -7.867], [-9.798, -2.828, -7.844], [-5.912, 2.776, -7.84], [-7.85, -6.958, -7.888], [-7.86, -1.362, -7.873], [-3.906, -6.95, -7.856], [-7.896, 4.171, -7.82], [-3.945, -1.414, -7.813], [-7.856, -5.519, -5.911], [-5.897, 1.397, -5.896], [-7.858, 0.051, -5.894], [-9.822, -4.176, -5.888], [-3.929, -5.513, -5.896], [-1.969, 1.399, -5.898], [-3.933, 0.052, -5.878], [-5.9, -4.17, -5.907], [-3.942, -11.062, -5.877], [-1.966, -4.172, -5.911], [-7.861, -6.951, -3.931], [-5.896, 2.732, -3.931], [-7.861, -1.39, -3.931], [-9.826, -2.83, -3.931], [-3.93, -6.951, -3.931], [-5.896, -8.391, -3.931], [-3.93, -1.39, -3.931], [-5.896, -2.83, -3.931], [-7.861, 4.171, -3.931], [-1.965, -2.83, -3.931], [-7.861, -5.512, -1.965], [-5.896, 1.39, -1.965], [-7.861, 0.049, -1.965], [-9.826, -4.171, -1.965], [-3.93, -5.512, -1.965], [-1.965, 1.39, -1.965], [-3.93, 0.049, -1.965], [-5.896, -4.171, -1.965], [-3.93, -11.073, -1.965], [-1.965, -4.171, -1.965], [-7.861, -6.951, 0.0], [-5.896, 2.732, 0.0], [-7.861, -1.39, 0.0], [-9.826, -2.83, 0.0], [-3.93, -6.951, 0.0], [-5.896, -8.391, 0.0], [-3.93, -1.39, 0.0], [-5.896, -2.83, 0.0], [-7.861, 4.171, 0.0], [-1.965, -2.83, 0.0], [-7.861, -5.512, 1.965], [-5.896, 1.39, 1.965], [-7.861, 0.049, 1.965], [-9.826, -4.171, 1.965], [-3.93, -5.512, 1.965], [-1.965, 1.39, 1.965], [-3.93, 0.049, 1.965], [-5.896, -4.171, 1.965], [-3.93, -11.073, 1.965], [-1.965, -4.171, 1.965], [-7.861, -6.951, 3.931], [-5.896, 2.732, 3.931], [-7.861, -1.39, 3.931], [-9.826, -2.83, 3.931], [-3.93, -6.951, 3.931], [-5.896, -8.391, 3.931], [-3.93, -1.39, 3.931], [-5.896, -2.83, 3.931], [-7.861, 4.171, 3.931], [-1.965, -2.83, 3.931], [-7.818, -5.514, 5.894], [-5.928, 1.369, 5.862], [-7.881, 0.004, 5.948], [-9.79, -4.194, 5.878], [-3.952, -5.522, 5.897], [-1.967, 1.39, 5.912], [-3.944, 0.07, 5.888], [-5.886, -4.131, 5.921], [-3.928, -11.056, 5.882], [-1.986, -4.198, 5.858], [-3.897, -7.067, 7.799], [-7.838, -7.02, 7.812], [-7.902, 4.147, 7.801], [-3.949, -1.281, 7.906], [-5.904, 2.771, 7.751], [-2.046, -2.753, 7.709], [-7.88, -1.379, 8.013], [-5.868, -2.762, 7.901], [-9.799, -2.889, 7.85], [-5.882, -8.466, 7.945], [-5.826, -4.398, 9.605], [-3.816, -5.625, 9.696], [-7.87, -5.585, 9.74], [-7.9, 0.331, 9.805], [-2.076, -4.027, 9.645], [-0.122, -0.05, 9.797], [-9.894, -4.345, 9.725], [-5.855, 1.522, 9.727], [-3.926, 0.13, 9.936], [-1.932, 1.454, 10.034], [-2.202, -3.065, 11.816], [-5.943, 2.507, 11.867], [-5.72, -4.282, 11.906], [-8.117, 4.234, 11.951], [-10.019, -3.663, 11.934], [-3.648, -6.53, 11.997], [-4.224, -1.044, 12.076], [-7.651, -6.334, 12.071], [-7.576, -2.535, 12.107], [-8.067, 0.502, 12.24], [-5.371, -8.948, 12.435], [-2.7, -4.737, 14.049], [-5.71, -6.161, 14.066], [-5.394, -2.803, 14.127], [-2.441, -1.402, 14.114], [-5.013, 0.415, 14.168], [-7.666, 2.334, 14.114], [-8.283, -4.251, 14.136], [-11.28, -5.491, 14.154], [-3.158, -8.0, 14.189], [-8.592, -7.486, 14.199], [-8.001, -1.057, 14.3], [-3.489, -2.976, 15.366], [-6.443, -4.414, 15.423], [-9.43, -5.795, 15.388], [-6.12, -1.078, 15.415], [-8.441, 4.025, 15.41], [-3.251, 0.2, 15.463], [-3.869, -6.253, 15.439], [-9.129, -2.571, 15.475], [-8.757, 0.776, 15.464], [-5.834, 2.118, 15.45], [-6.832, -7.562, 15.502], [-4.124, -9.472, 15.532], [-1.367, 0.154, 16.644], [-4.601, -4.529, 16.671], [-4.984, -7.799, 16.673], [-3.937, 1.957, 16.678], [-1.677, -3.108, 16.687], [-6.584, 3.844, 16.709], [-4.324, -1.323, 16.743], [-9.869, -0.822, 16.713], [-7.212, -2.668, 16.734], [-6.901, 0.586, 16.733], [-7.583, -5.881, 16.739], [-10.124, -4.077, 16.761], [-11.292, -5.603, 18.059], [-6.036, -9.31, 18.049], [-2.428, -1.43, 18.05], [-2.757, -4.68, 18.042], [-3.095, -7.924, 18.052], [-8.654, -7.462, 18.05], [-5.05, 0.423, 18.05], [-5.38, -2.86, 18.08], [-5.692, -6.064, 18.047], [-7.684, 2.278, 18.057], [-8.006, -0.974, 18.075], [-8.298, -4.199, 18.114], [-3.198, 0.269, 19.388], [-5.814, 2.13, 19.409], [-6.126, -1.124, 19.429], [-6.47, -4.37, 19.412], [-6.807, -7.608, 19.41], [-8.429, 3.976, 19.414], [-8.766, 0.732, 19.415], [-9.097, -2.524, 19.438], [-9.41, -5.776, 19.435], [-3.526, -2.976, 19.42], [-3.845, -6.23, 19.42], [-4.186, -9.468, 19.393], [-1.341, 0.116, 20.694], [-3.944, 1.969, 20.71], [-4.277, -1.274, 20.722], [-4.609, -4.51, 20.714], [-4.943, -7.771, 20.704], [-6.588, 3.815, 20.714], [-6.912, 0.578, 20.715], [-7.22, -2.659, 20.728], [-7.557, -5.898, 20.72], [-1.659, -3.13, 20.701], [-9.841, -0.803, 20.706], [-10.184, -4.059, 20.72], [-5.038, 0.439, 21.998], [-7.665, 2.283, 22.019], [-8.004, -0.961, 22.013], [-8.311, -4.206, 22.031], [-8.649, -7.445, 22.002], [-2.426, -1.431, 21.993], [-2.745, -4.678, 22.012], [-3.078, -7.897, 21.993], [-11.263, -5.59, 21.998], [-5.371, -2.819, 22.034], [-5.697, -6.057, 22.008], [-6.023, -9.306, 22.015], [-3.179, 0.305, 23.35], [-5.792, 2.132, 23.371], [-6.132, -1.121, 23.367], [-6.465, -4.352, 23.37], [-6.799, -7.599, 23.368], [-8.421, 3.99, 23.364], [-8.748, 0.731, 23.376], [-9.081, -2.51, 23.37], [-9.407, -5.747, 23.373], [-3.521, -2.959, 23.363], [-3.849, -6.213, 23.374], [-4.198, -9.476, 23.323]]}}, {"contact_face": "(100)", "contact_strains_percent": [5.0, -1.0], "area_angstrom2": 65.6, "formula": "As21Ga43N36P21Zr37", "electron_barrier_eV": 1.16, "hole_barrier_eV": 0.64, "interface_energy_J_per_m2": 1.65, "rough_electron_barriers_at_the_semiconductors_upper_and_lower_faces_from_the_field_in_its_middle_eV": [0.94, 1.39], "k_mesh": [4, 4, 1], "largest_force_eV_per_angstrom": 0.117, "relaxation_settled": true, "thickest_mixed_layer_angstrom": 0.0, "contact_atoms": 73, "contact_atoms_over_3.6_angstrom_from_the_semiconductors": 50, "structure_from_the_learned_potential": {"lattice_angstrom": [[3.93, 5.561, 0.0], [-7.861, 5.561, 0.0], [-4.954, 1.263, 42.708]], "species": ["N", "N", "N", "Zr", "Zr", "Zr", "N", "Zr", "Zr", "N", "Zr", "N", "N", "N", "N", "N", "N", "Zr", "N", "Zr", "Zr", "Zr", "Zr", "Zr", "Ga", "Ga", "As", "As", "Ga", "As", "Ga", "P", "P", "Ga", "Ga", "P", "Ga", "Ga", "Ga", "Ga", "As", "As", "As", "Ga", "P", "Ga", "P", "Ga", "P", "As", "Ga", "As", "Ga", "As", "Ga", "Ga", "P", "Ga", "P", "Ga", "P", "As", "Ga", "As", "Ga", "As", "Ga", "Ga", "P", "Ga", "P", "Ga", "P", "As", "Ga", "As", "Ga", "As", "Ga", "Ga", "P", "Ga", "P", "Ga", "P", "As", "As", "As", "Ga", "Ga", "Ga", "Ga", "Ga", "Ga", "P", "P", "P", "Ga", "As", "As", "As", "Ga", "Ga", "P", "Ga", "P", "Ga", "Ga", "P", "Zr", "N", "Zr", "Zr", "Zr", "Zr", "N", "Zr", "N", "N", "Zr", "N", "N", "Zr", "Zr", "N", "Zr", "Zr", "Zr", "N", "N", "Zr", "N", "N", "N", "N", "N", "N", "N", "N", "N", "Zr", "Zr", "Zr", "Zr", "Zr", "Zr", "N", "N", "N", "N", "N", "N", "Zr", "Zr", "Zr", "Zr", "Zr", "Zr"], "cartesian_positions_angstrom": [[-5.572, 7.729, -16.997], [1.631, 6.808, -16.983], [-3.607, 10.499, -16.987], [0.002, 1.701, -17.069], [-5.255, 5.41, -17.065], [-2.625, 3.559, -17.058], [-0.327, 4.026, -16.966], [1.965, 4.487, -17.062], [-3.278, 8.183, -17.043], [-2.952, 5.866, -16.937], [-0.66, 6.344, -17.027], [-0.986, 8.652, -16.935], [-2.59, 3.579, -14.867], [1.972, 4.508, -14.85], [-3.3, 8.168, -14.838], [-0.654, 6.3, -14.808], [-5.273, 5.424, -14.824], [1.708, 6.834, -14.769], [-0.009, 1.687, -14.808], [-5.562, 7.72, -14.764], [-3.622, 10.502, -14.738], [-0.312, 3.984, -14.727], [-3.024, 5.824, -14.706], [-0.993, 8.72, -14.692], [-0.414, 6.451, -12.776], [-5.765, 8.21, -11.913], [-3.821, 9.797, -11.967], [-3.79, 4.391, -11.952], [-2.192, 2.54, -11.853], [-0.091, 4.077, -11.838], [-1.818, 8.404, -11.649], [-5.902, 7.022, -9.835], [1.952, 6.889, -9.822], [-3.885, 11.157, -9.928], [-3.942, 5.684, -9.875], [-1.928, 6.998, -9.744], [-0.025, 5.558, -9.777], [-1.988, 2.698, -7.873], [-5.871, 8.297, -7.85], [-1.954, 8.333, -7.803], [-3.914, 4.199, -7.904], [-3.92, 9.755, -7.902], [-0.013, 4.121, -7.836], [-3.92, 5.602, -5.909], [-1.96, 6.953, -5.877], [-0.001, 0.042, -5.914], [-5.888, 6.944, -5.891], [-0.005, 5.601, -5.896], [1.957, 6.942, -5.891], [-3.93, 4.171, -3.931], [-1.965, 8.293, -3.931], [-3.93, 9.732, -3.931], [-5.896, 8.293, -3.931], [0.0, 4.171, -3.931], [-1.965, 2.732, -3.931], [-3.93, 5.61, -1.965], [-1.965, 6.951, -1.965], [0.0, 0.049, -1.965], [-5.896, 6.951, -1.965], [0.0, 5.61, -1.965], [1.965, 6.951, -1.965], [-3.93, 4.171, 0.0], [-1.965, 8.293, 0.0], [-3.93, 9.732, 0.0], [-5.896, 8.293, 0.0], [0.0, 4.171, 0.0], [-1.965, 2.732, 0.0], [-3.93, 5.61, 1.965], [-1.965, 6.951, 1.965], [0.0, 0.049, 1.965], [-5.896, 6.951, 1.965], [0.0, 5.61, 1.965], [1.965, 6.951, 1.965], [-3.93, 4.171, 3.931], [-1.965, 8.293, 3.931], [-3.93, 9.732, 3.931], [-5.896, 8.293, 3.931], [0.0, 4.171, 3.931], [-1.965, 2.732, 3.931], [-3.93, 5.606, 5.892], [-1.967, 6.949, 5.902], [-0.005, 0.041, 5.893], [-5.9, 6.942, 5.886], [-0.007, 5.601, 5.897], [1.96, 6.941, 5.896], [-3.932, 4.166, 7.866], [-3.932, 9.726, 7.869], [-0.012, 4.159, 7.872], [-5.9, 8.298, 7.825], [-1.976, 2.723, 7.853], [-1.965, 8.29, 7.866], [-3.973, 11.172, 9.826], [-0.014, 5.596, 9.84], [-3.898, 5.583, 9.842], [-5.892, 6.899, 9.759], [1.935, 6.941, 9.829], [-1.963, 6.958, 9.846], [-5.895, 8.3, 11.609], [-0.037, 4.128, 11.81], [-3.931, 9.768, 11.822], [-3.92, 4.191, 11.839], [-1.968, 8.301, 11.815], [-2.014, 2.656, 11.834], [-5.786, 7.127, 13.695], [-3.881, 5.644, 13.816], [1.899, 6.857, 13.77], [-7.645, 5.752, 13.867], [-0.342, 5.487, 13.945], [-1.887, 7.17, 13.879], [1.984, 4.253, 14.212], [1.928, 4.314, 16.421], [-2.939, 5.787, 16.452], [-1.063, 8.51, 16.469], [1.622, 6.768, 16.481], [-0.413, 3.876, 16.523], [-2.649, 3.432, 16.574], [-5.647, 7.503, 16.538], [-5.361, 5.246, 16.606], [-0.052, 1.588, 16.631], [-3.613, 10.348, 16.601], [-3.328, 8.068, 16.639], [-0.688, 6.257, 16.638], [1.908, 4.349, 18.766], [-2.671, 3.436, 18.808], [-1.03, 8.521, 18.723], [-5.281, 5.276, 18.829], [-0.693, 6.212, 18.824], [-3.332, 8.049, 18.84], [-2.997, 5.743, 18.742], [-0.372, 3.901, 18.742], [-0.056, 1.578, 18.847], [1.592, 6.674, 18.758], [-5.621, 7.59, 18.768], [-3.661, 10.374, 18.8], [-0.049, 1.572, 21.128], [-5.289, 5.28, 21.115], [-2.666, 3.429, 21.104], [1.917, 4.355, 21.088], [-3.324, 8.059, 21.121], [-0.702, 6.208, 21.107], [-5.619, 7.602, 21.106], [-2.999, 5.742, 21.104], [-0.37, 3.894, 21.094], [-3.66, 10.376, 21.106], [-1.027, 8.53, 21.098], [1.589, 6.67, 21.098], [-3.65, 10.38, 23.369], [-1.028, 8.527, 23.357], [1.591, 6.67, 23.359], [-5.614, 7.599, 23.388], [-2.994, 5.744, 23.36], [-0.374, 3.892, 23.365], [-5.287, 5.284, 23.384], [-2.669, 3.427, 23.377], [-0.047, 1.577, 23.389], [-3.324, 8.066, 23.383], [-0.699, 6.21, 23.378], [1.914, 4.354, 23.385]]}, "structure_relaxed_in_r2scan": {"lattice_angstrom": [[3.93, 5.561, 0.0], [-7.861, 5.561, 0.0], [-4.953, 1.296, 42.659]], "species": ["N", "N", "N", "Zr", "Zr", "Zr", "N", "Zr", "Zr", "N", "Zr", "N", "N", "N", "N", "N", "N", "Zr", "N", "Zr", "Zr", "Zr", "Zr", "Zr", "Ga", "Ga", "As", "As", "Ga", "As", "Ga", "P", "P", "Ga", "Ga", "P", "Ga", "Ga", "Ga", "Ga", "As", "As", "As", "Ga", "P", "Ga", "P", "Ga", "P", "As", "Ga", "As", "Ga", "As", "Ga", "Ga", "P", "Ga", "P", "Ga", "P", "As", "Ga", "As", "Ga", "As", "Ga", "Ga", "P", "Ga", "P", "Ga", "P", "As", "Ga", "As", "Ga", "As", "Ga", "Ga", "P", "Ga", "P", "Ga", "P", "As", "As", "As", "Ga", "Ga", "Ga", "Ga", "Ga", "Ga", "P", "P", "P", "Ga", "As", "As", "As", "Ga", "Ga", "P", "Ga", "P", "Ga", "Ga", "P", "Zr", "N", "Zr", "Zr", "Zr", "Zr", "N", "Zr", "N", "N", "Zr", "N", "N", "Zr", "Zr", "N", "Zr", "Zr", "Zr", "N", "N", "Zr", "N", "N", "N", "N", "N", "N", "N", "N", "N", "Zr", "Zr", "Zr", "Zr", "Zr", "Zr", "N", "N", "N", "N", "N", "N", "Zr", "Zr", "Zr", "Zr", "Zr", "Zr"], "cartesian_positions_angstrom": [[-5.573, 7.687, -16.988], [1.631, 6.772, -16.976], [-3.618, 10.46, -16.969], [-0.01, 1.661, -17.062], [-5.262, 5.368, -17.064], [-2.618, 3.517, -17.046], [-0.33, 3.98, -16.947], [1.962, 4.445, -17.051], [-3.287, 8.149, -17.034], [-2.959, 5.826, -16.922], [-0.662, 6.292, -16.999], [-0.995, 8.61, -16.912], [-2.587, 3.541, -14.859], [1.966, 4.475, -14.85], [-3.306, 8.122, -14.831], [-0.666, 6.231, -14.798], [-5.286, 5.381, -14.828], [1.705, 6.796, -14.773], [-0.018, 1.649, -14.795], [-5.576, 7.647, -14.766], [-3.63, 10.469, -14.699], [-0.316, 3.927, -14.706], [-3.028, 5.784, -14.67], [-1.007, 8.694, -14.696], [-0.427, 6.498, -12.774], [-5.757, 8.185, -11.973], [-3.836, 9.815, -11.951], [-3.842, 4.457, -11.98], [-2.21, 2.655, -11.812], [-0.069, 4.148, -11.854], [-1.835, 8.425, -11.645], [-5.887, 7.053, -9.841], [1.963, 6.912, -9.818], [-3.863, 11.195, -9.931], [-3.928, 5.717, -9.876], [-1.925, 7.022, -9.727], [-0.017, 5.589, -9.764], [-1.984, 2.713, -7.868], [-5.859, 8.31, -7.856], [-1.952, 8.356, -7.795], [-3.909, 4.218, -7.908], [-3.916, 9.783, -7.904], [-0.003, 4.133, -7.838], [-3.918, 5.612, -5.909], [-1.956, 6.966, -5.875], [0.008, 0.056, -5.912], [-5.88, 6.96, -5.892], [-0.002, 5.611, -5.898], [1.963, 6.952, -5.891], [-3.93, 4.171, -3.931], [-1.965, 8.293, -3.931], [-3.93, 9.732, -3.931], [-5.896, 8.293, -3.931], [0.0, 4.171, -3.931], [-1.965, 2.732, -3.931], [-3.93, 5.61, -1.965], [-1.965, 6.951, -1.965], [0.0, 0.049, -1.965], [-5.896, 6.951, -1.965], [0.0, 5.61, -1.965], [1.965, 6.951, -1.965], [-3.93, 4.171, 0.0], [-1.965, 8.293, 0.0], [-3.93, 9.732, 0.0], [-5.896, 8.293, 0.0], [0.0, 4.171, 0.0], [-1.965, 2.732, 0.0], [-3.93, 5.61, 1.965], [-1.965, 6.951, 1.965], [0.0, 0.049, 1.965], [-5.896, 6.951, 1.965], [0.0, 5.61, 1.965], [1.965, 6.951, 1.965], [-3.93, 4.171, 3.931], [-1.965, 8.293, 3.931], [-3.93, 9.732, 3.931], [-5.896, 8.293, 3.931], [0.0, 4.171, 3.931], [-1.965, 2.732, 3.931], [-3.928, 5.608, 5.89], [-1.966, 6.957, 5.902], [-0.005, 0.043, 5.892], [-5.898, 6.946, 5.885], [-0.008, 5.603, 5.896], [1.961, 6.947, 5.898], [-3.925, 4.176, 7.856], [-3.931, 9.731, 7.862], [-0.01, 4.168, 7.868], [-5.899, 8.3, 7.824], [-1.975, 2.725, 7.857], [-1.959, 8.294, 7.867], [-3.965, 11.178, 9.82], [-0.011, 5.601, 9.839], [-3.889, 5.597, 9.827], [-5.887, 6.906, 9.75], [1.941, 6.952, 9.83], [-1.954, 6.974, 9.842], [-5.876, 8.3, 11.608], [-0.021, 4.138, 11.801], [-3.912, 9.787, 11.815], [-3.904, 4.23, 11.825], [-1.936, 8.317, 11.819], [-2.01, 2.681, 11.83], [-5.778, 7.16, 13.724], [-3.871, 5.627, 13.871], [1.882, 6.88, 13.79], [-7.644, 5.77, 13.852], [-0.358, 5.537, 13.916], [-1.905, 7.234, 13.901], [1.98, 4.259, 14.245], [1.93, 4.321, 16.438], [-2.954, 5.76, 16.477], [-1.051, 8.483, 16.473], [1.608, 6.742, 16.51], [-0.421, 3.877, 16.519], [-2.657, 3.427, 16.585], [-5.64, 7.52, 16.55], [-5.384, 5.224, 16.639], [-0.05, 1.578, 16.636], [-3.604, 10.341, 16.603], [-3.339, 8.058, 16.632], [-0.682, 6.245, 16.657], [1.903, 4.335, 18.742], [-2.664, 3.432, 18.813], [-1.033, 8.517, 18.738], [-5.28, 5.273, 18.826], [-0.696, 6.207, 18.831], [-3.344, 8.047, 18.842], [-3.004, 5.723, 18.752], [-0.374, 3.899, 18.748], [-0.052, 1.571, 18.855], [1.59, 6.671, 18.782], [-5.626, 7.581, 18.789], [-3.67, 10.367, 18.806], [-0.051, 1.565, 21.117], [-5.293, 5.278, 21.107], [-2.674, 3.429, 21.106], [1.914, 4.354, 21.081], [-3.328, 8.053, 21.119], [-0.706, 6.206, 21.092], [-5.616, 7.592, 21.092], [-3.006, 5.748, 21.104], [-0.375, 3.892, 21.089], [-3.665, 10.362, 21.103], [-1.037, 8.521, 21.089], [1.582, 6.667, 21.094], [-3.662, 10.377, 23.341], [-1.027, 8.525, 23.327], [1.58, 6.663, 23.326], [-5.62, 7.597, 23.363], [-3.005, 5.731, 23.34], [-0.375, 3.888, 23.338], [-5.294, 5.278, 23.368], [-2.67, 3.418, 23.366], [-0.058, 1.574, 23.357], [-3.33, 8.059, 23.368], [-0.704, 6.194, 23.346], [1.908, 4.352, 23.398]]}}, {"contact_face": "(110)", "contact_strains_percent": [-1.0, -1.0], "area_angstrom2": 43.7, "formula": "As13Ga27N23P13Zr25", "electron_barrier_eV": 0.93, "hole_barrier_eV": 0.88, "interface_energy_J_per_m2": 1.79, "rough_electron_barriers_at_the_semiconductors_upper_and_lower_faces_from_the_field_in_its_middle_eV": [1.01, 0.85], "k_mesh": [6, 4, 1], "largest_force_eV_per_angstrom": 0.07, "relaxation_settled": true, "thickest_mixed_layer_angstrom": 0.0, "contact_atoms": 48, "contact_atoms_over_3.6_angstrom_from_the_semiconductors": 33, "structure_from_the_learned_potential": {"lattice_angstrom": [[0.0, 5.561, 0.0], [-7.861, 0.0, 0.0], [3.644, 2.021, 40.058]], "species": ["Zr", "N", "Zr", "N", "N", "Zr", "Zr", "Zr", "Zr", "N", "N", "N", "N", "N", "Zr", "Zr", "Zr", "As", "Ga", "P", "Ga", "P", "Ga", "Ga", "Ga", "As", "As", "Ga", "P", "Ga", "P", "As", "Ga", "As", "Ga", "Ga", "P", "Ga", "P", "As", "Ga", "As", "Ga", "Ga", "P", "Ga", "P", "As", "Ga", "As", "Ga", "Ga", "P", "Ga", "P", "As", "As", "Ga", "Ga", "Ga", "Ga", "P", "P", "As", "Ga", "As", "Ga", "Ga", "Ga", "P", "Zr", "N", "Zr", "Zr", "Zr", "N", "N", "Zr", "Zr", "N", "N", "N", "Zr", "N", "N", "N", "Zr", "Zr", "Zr", "N", "N", "N", "Zr", "Zr", "Zr", "N", "N", "N", "Zr", "Zr", "Zr"], "cartesian_positions_angstrom": [[-0.465, 3.953, -15.829], [-4.402, 3.942, -15.861], [-3.106, 2.093, -15.8], [-1.776, 5.8, -15.834], [-6.98, 2.121, -15.816], [-5.695, 5.801, -15.763], [-3.108, 4.843, -14.228], [-0.437, 1.203, -14.201], [-5.696, 3.035, -14.194], [-1.786, 2.99, -14.144], [-7.032, 4.894, -14.114], [-4.408, 1.155, -14.096], [-1.722, 5.762, -12.818], [-7.046, 2.155, -12.66], [-0.516, 4.041, -12.619], [-2.95, 1.838, -12.564], [-5.867, 0.356, -12.444], [-3.988, 4.09, -11.617], [-6.236, 3.133, -11.098], [-1.884, 1.489, -9.981], [-0.034, 5.447, -10.047], [-5.937, 1.31, -9.667], [-3.82, 5.742, -9.698], [-1.934, 2.702, -7.926], [-5.918, 2.78, -7.736], [-0.015, 4.191, -7.918], [-3.903, 4.16, -7.856], [-3.907, 0.048, -5.883], [-5.892, 1.365, -5.863], [-0.016, 0.037, -5.908], [-1.962, 1.401, -5.926], [-3.93, 4.171, -3.931], [-5.896, 2.732, -3.931], [0.0, 4.171, -3.931], [-1.965, 2.732, -3.931], [-3.93, 0.049, -1.965], [-5.896, 1.39, -1.965], [0.0, 0.049, -1.965], [-1.965, 1.39, -1.965], [-3.93, 4.171, 0.0], [-5.896, 2.732, 0.0], [0.0, 4.171, 0.0], [-1.965, 2.732, 0.0], [-3.93, 0.049, 1.965], [-5.896, 1.39, 1.965], [0.0, 0.049, 1.965], [-1.965, 1.39, 1.965], [-3.93, 4.171, 3.931], [-5.896, 2.732, 3.931], [0.0, 4.171, 3.931], [-1.965, 2.732, 3.931], [-3.938, 0.044, 5.895], [-5.9, 1.387, 5.9], [0.001, 0.038, 5.904], [-1.967, 1.381, 5.885], [-3.945, 4.169, 7.86], [-7.857, 4.156, 7.872], [-1.977, 2.74, 7.836], [-5.896, 2.715, 7.88], [-0.024, 5.624, 9.814], [-3.904, 5.585, 9.841], [-1.972, 1.398, 9.782], [-5.906, 1.372, 9.867], [-3.864, 4.098, 11.772], [-5.906, 2.782, 11.781], [-0.105, 4.27, 11.851], [-1.876, 2.53, 11.874], [-1.311, 0.735, 13.61], [-3.871, 5.366, 13.873], [-5.74, 1.709, 13.909], [-7.266, 4.161, 14.52], [-0.696, 3.26, 15.999], [-4.633, 3.097, 16.026], [-2.095, 5.127, 16.055], [-7.31, 1.336, 16.061], [-6.053, 4.978, 16.116], [-3.378, 1.366, 16.264], [-2.014, 2.32, 17.587], [-4.725, 0.364, 17.606], [-5.962, 2.26, 17.636], [-3.372, 4.115, 17.641], [-0.766, 0.433, 17.669], [-7.309, 4.118, 17.72], [-3.364, 1.344, 19.302], [-5.981, 5.045, 19.329], [-0.764, 3.189, 19.332], [-7.298, 1.342, 19.318], [-4.677, 3.18, 19.313], [-2.068, 5.062, 19.316], [-0.752, 0.415, 20.946], [-5.981, 2.266, 20.96], [-3.37, 4.119, 20.945], [-7.3, 4.121, 20.962], [-4.684, 0.408, 20.962], [-2.061, 2.27, 20.96], [-0.757, 3.186, 22.606], [-5.993, 5.042, 22.608], [-3.363, 1.344, 22.604], [-7.308, 1.334, 22.59], [-4.674, 3.195, 22.587], [-2.059, 5.049, 22.595]]}, "structure_relaxed_in_r2scan": {"lattice_angstrom": [[0.0, 5.561, 0.0], [-7.861, 0.0, 0.0], [3.638, 2.026, 40.069]], "species": ["Zr", "N", "Zr", "N", "N", "Zr", "Zr", "Zr", "Zr", "N", "N", "N", "N", "N", "Zr", "Zr", "Zr", "As", "Ga", "P", "Ga", "P", "Ga", "Ga", "Ga", "As", "As", "Ga", "P", "Ga", "P", "As", "Ga", "As", "Ga", "Ga", "P", "Ga", "P", "As", "Ga", "As", "Ga", "Ga", "P", "Ga", "P", "As", "Ga", "As", "Ga", "Ga", "P", "Ga", "P", "As", "As", "Ga", "Ga", "Ga", "Ga", "P", "P", "As", "Ga", "As", "Ga", "Ga", "Ga", "P", "Zr", "N", "Zr", "Zr", "Zr", "N", "N", "Zr", "Zr", "N", "N", "N", "Zr", "N", "N", "N", "Zr", "Zr", "Zr", "N", "N", "N", "Zr", "Zr", "Zr", "N", "N", "N", "Zr", "Zr", "Zr"], "cartesian_positions_angstrom": [[-0.462, 3.945, -15.816], [-4.382, 3.944, -15.845], [-3.076, 2.083, -15.814], [-1.763, 5.793, -15.848], [-6.968, 2.118, -15.812], [-5.691, 5.799, -15.756], [-3.091, 4.837, -14.204], [-0.436, 1.202, -14.191], [-5.666, 3.031, -14.191], [-1.777, 2.991, -14.17], [-7.015, 4.885, -14.159], [-4.391, 1.15, -14.16], [-1.725, 5.769, -12.802], [-7.038, 2.157, -12.67], [-0.487, 4.041, -12.619], [-2.956, 1.854, -12.548], [-5.833, 0.364, -12.447], [-4.007, 4.09, -11.657], [-6.225, 3.119, -11.098], [-1.909, 1.519, -9.978], [-0.102, 5.438, -10.062], [-5.973, 1.29, -9.671], [-3.842, 5.744, -9.722], [-1.952, 2.704, -7.923], [-5.929, 2.758, -7.753], [-0.023, 4.189, -7.91], [-3.92, 4.163, -7.862], [-3.915, 0.049, -5.892], [-5.898, 1.365, -5.858], [-0.021, 0.035, -5.914], [-1.967, 1.401, -5.917], [-3.93, 4.171, -3.931], [-5.896, 2.732, -3.931], [0.0, 4.171, -3.931], [-1.965, 2.732, -3.931], [-3.93, 0.049, -1.965], [-5.896, 1.39, -1.965], [0.0, 0.049, -1.965], [-1.965, 1.39, -1.965], [-3.93, 4.171, 0.0], [-5.896, 2.732, 0.0], [0.0, 4.171, 0.0], [-1.965, 2.732, 0.0], [-3.93, 0.049, 1.965], [-5.896, 1.39, 1.965], [0.0, 0.049, 1.965], [-1.965, 1.39, 1.965], [-3.93, 4.171, 3.931], [-5.896, 2.732, 3.931], [0.0, 4.171, 3.931], [-1.965, 2.732, 3.931], [-3.942, 0.054, 5.884], [-5.9, 1.394, 5.896], [-0.0, 0.051, 5.898], [-1.972, 1.388, 5.882], [-3.958, 4.193, 7.849], [-7.86, 4.158, 7.853], [-1.988, 2.766, 7.821], [-5.9, 2.722, 7.874], [-0.034, 5.619, 9.788], [-3.91, 5.647, 9.812], [-1.959, 1.412, 9.748], [-5.936, 1.39, 9.858], [-3.874, 4.031, 11.631], [-5.975, 2.835, 11.777], [-0.151, 4.338, 11.862], [-1.848, 2.504, 11.859], [-1.28, 0.719, 13.606], [-3.521, 4.713, 13.861], [-5.89, 2.0, 13.977], [-7.3, 4.161, 14.586], [-0.681, 3.266, 16.055], [-4.647, 3.107, 16.083], [-2.072, 5.12, 16.118], [-7.304, 1.361, 16.1], [-6.056, 4.96, 16.139], [-3.363, 1.354, 16.286], [-2.019, 2.312, 17.624], [-4.701, 0.369, 17.628], [-5.975, 2.249, 17.699], [-3.365, 4.124, 17.687], [-0.758, 0.426, 17.733], [-7.304, 4.122, 17.748], [-3.373, 1.337, 19.339], [-5.97, 5.048, 19.351], [-0.75, 3.191, 19.347], [-7.298, 1.337, 19.327], [-4.667, 3.179, 19.296], [-2.072, 5.055, 19.342], [-0.745, 0.423, 20.947], [-5.973, 2.263, 20.982], [-3.375, 4.12, 20.945], [-7.296, 4.118, 20.987], [-4.685, 0.404, 20.992], [-2.043, 2.28, 20.982], [-0.756, 3.182, 22.652], [-5.99, 5.041, 22.629], [-3.365, 1.348, 22.624], [-7.316, 1.326, 22.613], [-4.646, 3.211, 22.6], [-2.054, 5.051, 22.609]]}}, {"contact_face": "(111)", "contact_strains_percent": [-1.0, -3.0], "area_angstrom2": 87.4, "formula": "As29Ga56N50P28Zr57", "electron_barrier_eV": 0.85, "hole_barrier_eV": 0.96, "interface_energy_J_per_m2": 1.68, "k_mesh": [6, 2, 1], "largest_force_eV_per_angstrom": 0.106, "relaxation_settled": true, "thickest_mixed_layer_angstrom": 0.0, "contact_atoms": 107, "contact_atoms_over_3.6_angstrom_from_the_semiconductors": 80, "structure_from_the_learned_potential": {"lattice_angstrom": [[0.0, 5.561, 0.0], [-15.722, 0.0, 0.0], [-0.08, -1.828, 43.489]], "species": ["Zr", "Zr", "Zr", "Zr", "Zr", "Zr", "Zr", "Zr", "Zr", "Zr", "N", "N", "N", "N", "N", "N", "N", "N", "N", "N", "Zr", "Zr", "Zr", "Zr", "Zr", "Zr", "Zr", "Zr", "Zr", "P", "Ga", "As", "P", "P", "P", "Ga", "Ga", "Ga", "As", "Ga", "Ga", "Ga", "Ga", "As", "As", "As", "P", "P", "Ga", "P", "P", "Ga", "Ga", "Ga", "Ga", "Ga", "Ga", "Ga", "As", "As", "As", "As", "Ga", "P", "Ga", "P", "Ga", "P", "Ga", "P", "As", "Ga", "As", "Ga", "As", "Ga", "As", "Ga", "Ga", "P", "Ga", "P", "Ga", "P", "Ga", "P", "As", "Ga", "As", "Ga", "As", "Ga", "As", "Ga", "Ga", "P", "Ga", "P", "Ga", "P", "Ga", "P", "As", "Ga", "As", "Ga", "As", "Ga", "As", "Ga", "Ga", "P", "Ga", "P", "Ga", "P", "Ga", "P", "As", "As", "As", "Ga", "Ga", "As", "Ga", "Ga", "Ga", "Ga", "P", "P", "Ga", "P", "P", "Ga", "Ga", "As", "Ga", "As", "Ga", "As", "Ga", "As", "Zr", "Zr", "Zr", "Zr", "Zr", "Zr", "Zr", "Zr", "N", "N", "N", "N", "N", "N", "N", "N", "N", "N", "Zr", "Zr", "Zr", "Zr", "Zr", "Zr", "Zr", "Zr", "Zr", "Zr", "N", "N", "N", "N", "N", "N", "N", "N", "N", "N", "Zr", "Zr", "Zr", "Zr", "Zr", "Zr", "Zr", "Zr", "Zr", "Zr", "N", "N", "N", "N", "N", "N", "N", "N", "N", "N", "Zr", "Zr", "Zr", "Zr", "Zr", "Zr", "Zr", "Zr", "Zr", "Zr", "N", "N", "N", "N", "N", "N", "N", "N", "N", "N"], "cartesian_positions_angstrom": [[-7.859, 3.858, -18.817], [-11.057, 3.766, -18.789], [-9.412, 1.003, -18.782], [-4.69, 3.719, -18.746], [-6.325, 0.981, -18.74], [-12.584, 0.996, -18.697], [-3.15, 0.972, -18.68], [-0.007, 0.991, -18.648], [-14.162, 3.756, -18.644], [-1.576, 3.744, -18.632], [-7.876, 2.037, -17.606], [-9.438, 4.71, -17.547], [-6.289, 4.647, -17.521], [-10.956, 1.93, -17.411], [-12.537, 4.708, -17.375], [-4.774, 1.883, -17.383], [-3.202, 4.677, -17.346], [0.002, 4.687, -17.31], [-14.128, 1.934, -17.291], [-1.589, 1.915, -17.28], [-9.399, 2.915, -16.266], [-10.806, 5.658, -16.176], [-4.912, 5.556, -16.151], [-6.421, 2.814, -16.157], [-14.084, 5.631, -16.05], [-1.625, 5.607, -16.038], [-12.485, 2.877, -15.93], [-3.233, 2.823, -15.908], [0.008, 2.829, -15.853], [-8.604, 1.111, -14.681], [-7.465, 4.678, -14.309], [-5.2, 1.621, -13.997], [-10.56, 1.734, -13.936], [-1.712, 1.678, -13.87], [-13.932, 1.696, -13.863], [-12.276, 5.328, -13.836], [-3.401, 5.308, -13.822], [0.031, 5.4, -13.784], [-7.83, 4.041, -11.96], [-9.946, 2.778, -11.814], [-5.8, 2.684, -11.813], [-1.907, 2.725, -11.715], [-13.816, 2.747, -11.708], [-3.844, 4.179, -11.729], [-11.894, 4.238, -11.718], [-0.002, 4.232, -11.674], [-9.825, 1.374, -9.898], [-5.868, 1.337, -9.873], [-7.85, 5.56, -9.984], [-1.942, 1.39, -9.774], [-13.772, 1.41, -9.769], [-3.885, 5.608, -9.779], [-11.816, 5.655, -9.768], [0.008, 5.636, -9.716], [-5.909, 2.712, -7.897], [-9.799, 2.721, -7.899], [-1.965, 2.747, -7.819], [-13.745, 2.762, -7.815], [-7.855, 4.179, -7.946], [-11.766, 4.168, -7.853], [-3.94, 4.152, -7.846], [0.003, 4.168, -7.802], [-11.769, 0.047, -5.887], [-13.743, 1.385, -5.886], [-7.859, 0.028, -5.924], [-9.811, 1.393, -5.918], [-3.946, 0.044, -5.888], [-5.906, 1.39, -5.914], [0.003, 0.063, -5.864], [-1.973, 1.381, -5.884], [-11.791, 4.171, -3.931], [-13.756, 2.732, -3.931], [-7.861, 4.171, -3.931], [-9.826, 2.732, -3.931], [-3.93, 4.171, -3.931], [-5.896, 2.732, -3.931], [0.0, 4.171, -3.931], [-1.965, 2.732, -3.931], [-11.791, 0.049, -1.965], [-13.756, 1.39, -1.965], [-7.861, 0.049, -1.965], [-9.826, 1.39, -1.965], [-3.93, 0.049, -1.965], [-5.896, 1.39, -1.965], [0.0, 0.049, -1.965], [-1.965, 1.39, -1.965], [-11.791, 4.171, 0.0], [-13.756, 2.732, 0.0], [-7.861, 4.171, 0.0], [-9.826, 2.732, 0.0], [-3.93, 4.171, 0.0], [-5.896, 2.732, 0.0], [0.0, 4.171, 0.0], [-1.965, 2.732, 0.0], [-11.791, 0.049, 1.965], [-13.756, 1.39, 1.965], [-7.861, 0.049, 1.965], [-9.826, 1.39, 1.965], [-3.93, 0.049, 1.965], [-5.896, 1.39, 1.965], [0.0, 0.049, 1.965], [-1.965, 1.39, 1.965], [-11.791, 4.171, 3.931], [-13.756, 2.732, 3.931], [-7.861, 4.171, 3.931], [-9.826, 2.732, 3.931], [-3.93, 4.171, 3.931], [-5.896, 2.732, 3.931], [0.0, 4.171, 3.931], [-1.965, 2.732, 3.931], [-11.749, 0.044, 5.9], [-13.73, 1.376, 5.862], [-7.878, 0.001, 5.971], [-9.808, 1.403, 5.938], [-3.978, 0.046, 5.879], [-5.934, 1.386, 5.918], [0.012, 0.068, 5.85], [-1.98, 1.349, 5.84], [-15.717, 4.136, 7.759], [-3.953, 4.095, 7.797], [-11.759, 4.19, 7.892], [-13.721, 2.779, 7.754], [-1.964, 2.741, 7.72], [-7.877, 4.197, 8.058], [-5.953, 2.707, 7.903], [-9.811, 2.717, 7.949], [-15.723, 5.604, 9.641], [-3.89, 5.558, 9.681], [-1.949, 1.376, 9.633], [-13.812, 1.421, 9.671], [-11.817, 5.684, 9.823], [-5.881, 1.299, 9.849], [-9.868, 1.478, 9.997], [-7.967, 5.539, 10.188], [-14.036, 2.395, 11.765], [-0.067, 4.493, 11.822], [-1.794, 2.248, 11.773], [-3.776, 4.477, 11.889], [-4.985, 2.025, 11.875], [-12.2, 4.38, 11.898], [-10.053, 2.547, 12.211], [-8.266, 4.507, 12.45], [-14.116, 5.603, 13.841], [-1.708, 5.589, 13.839], [-0.07, 2.816, 13.946], [-10.651, 5.592, 14.038], [-3.369, 2.839, 13.999], [-12.418, 2.834, 14.036], [-4.985, 5.692, 14.045], [-6.708, 2.895, 14.163], [-12.512, 0.939, 15.178], [-0.071, 0.944, 15.156], [-14.154, 3.749, 15.172], [-3.3, 0.96, 15.214], [-1.687, 3.752, 15.201], [-4.95, 3.767, 15.251], [-11.008, 3.804, 15.33], [-6.444, 1.036, 15.355], [-9.522, 0.86, 15.542], [-7.918, 3.65, 15.606], [-0.073, 4.681, 16.527], [-14.214, 1.9, 16.547], [-1.666, 1.886, 16.552], [-3.254, 4.691, 16.582], [-12.664, 4.719, 16.595], [-11.082, 1.906, 16.642], [-7.99, 1.806, 16.698], [-6.382, 4.724, 16.681], [-9.494, 4.59, 16.696], [-4.81, 1.945, 16.668], [-3.197, 2.843, 17.967], [-1.646, 5.601, 17.918], [-6.365, 2.834, 18.029], [-4.777, 5.629, 17.996], [-9.533, 2.791, 18.053], [-7.944, 5.579, 18.064], [-12.682, 2.843, 17.962], [-11.109, 5.605, 18.001], [-0.084, 2.825, 17.911], [-14.255, 5.616, 17.937], [-6.345, 0.983, 19.381], [-4.769, 3.77, 19.361], [-9.543, 0.971, 19.38], [-7.938, 3.752, 19.388], [-12.698, 0.985, 19.335], [-11.129, 3.759, 19.363], [-0.087, 0.982, 19.311], [-14.253, 3.763, 19.316], [-3.203, 0.986, 19.337], [-1.643, 3.762, 19.319], [-4.76, 1.919, 20.702], [-3.188, 4.696, 20.699], [-7.942, 1.915, 20.703], [-6.347, 4.7, 20.704], [-11.128, 1.916, 20.696], [-9.54, 4.695, 20.702], [-14.264, 1.918, 20.689], [-12.704, 4.701, 20.691], [-1.634, 1.915, 20.693], [-0.088, 4.695, 20.689], [-7.944, 5.645, 22.023], [-6.348, 2.857, 22.027], [-11.126, 5.634, 22.031], [-9.542, 2.859, 22.019], [-14.257, 5.635, 22.06], [-12.699, 2.853, 22.044], [-1.641, 5.63, 22.068], [-0.089, 2.85, 22.07], [-4.768, 5.627, 22.044], [-3.197, 2.847, 22.058], [-6.352, 1.004, 23.382], [-4.776, 3.774, 23.424], [-9.537, 1.023, 23.362], [-7.942, 3.825, 23.342], [-12.707, 0.998, 23.412], [-11.12, 3.794, 23.395], [-0.086, 1.007, 23.474], [-14.252, 3.786, 23.461], [-3.188, 0.985, 23.432], [-1.641, 3.777, 23.472]]}, "structure_relaxed_in_r2scan": {"lattice_angstrom": [[0.0, 5.561, 0.0], [-15.722, 0.0, 0.0], [-0.065, -1.834, 43.451]], "species": ["Zr", "Zr", "Zr", "Zr", "Zr", "Zr", "Zr", "Zr", "Zr", "Zr", "N", "N", "N", "N", "N", "N", "N", "N", "N", "N", "Zr", "Zr", "Zr", "Zr", "Zr", "Zr", "Zr", "Zr", "Zr", "P", "Ga", "As", "P", "P", "P", "Ga", "Ga", "Ga", "As", "Ga", "Ga", "Ga", "Ga", "As", "As", "As", "P", "P", "Ga", "P", "P", "Ga", "Ga", "Ga", "Ga", "Ga", "Ga", "Ga", "As", "As", "As", "As", "Ga", "P", "Ga", "P", "Ga", "P", "Ga", "P", "As", "Ga", "As", "Ga", "As", "Ga", "As", "Ga", "Ga", "P", "Ga", "P", "Ga", "P", "Ga", "P", "As", "Ga", "As", "Ga", "As", "Ga", "As", "Ga", "Ga", "P", "Ga", "P", "Ga", "P", "Ga", "P", "As", "Ga", "As", "Ga", "As", "Ga", "As", "Ga", "Ga", "P", "Ga", "P", "Ga", "P", "Ga", "P", "As", "As", "As", "Ga", "Ga", "As", "Ga", "Ga", "Ga", "Ga", "P", "P", "Ga", "P", "P", "Ga", "Ga", "As", "Ga", "As", "Ga", "As", "Ga", "As", "Zr", "Zr", "Zr", "Zr", "Zr", "Zr", "Zr", "Zr", "N", "N", "N", "N", "N", "N", "N", "N", "N", "N", "Zr", "Zr", "Zr", "Zr", "Zr", "Zr", "Zr", "Zr", "Zr", "Zr", "N", "N", "N", "N", "N", "N", "N", "N", "N", "N", "Zr", "Zr", "Zr", "Zr", "Zr", "Zr", "Zr", "Zr", "Zr", "Zr", "N", "N", "N", "N", "N", "N", "N", "N", "N", "N", "Zr", "Zr", "Zr", "Zr", "Zr", "Zr", "Zr", "Zr", "Zr", "Zr", "N", "N", "N", "N", "N", "N", "N", "N", "N", "N"], "cartesian_positions_angstrom": [[-7.865, 3.843, -18.786], [-11.053, 3.726, -18.758], [-9.408, 0.995, -18.775], [-4.704, 3.687, -18.729], [-6.332, 0.97, -18.719], [-12.571, 0.971, -18.69], [-3.18, 0.955, -18.682], [-0.018, 0.954, -18.657], [-14.166, 3.731, -18.647], [-1.592, 3.72, -18.627], [-7.898, 2.024, -17.614], [-9.473, 4.709, -17.584], [-6.299, 4.662, -17.518], [-10.971, 1.914, -17.447], [-12.563, 4.667, -17.398], [-4.771, 1.863, -17.38], [-3.185, 4.657, -17.363], [-0.003, 4.663, -17.333], [-14.139, 1.897, -17.336], [-1.597, 1.878, -17.316], [-9.419, 2.895, -16.235], [-10.853, 5.654, -16.199], [-4.875, 5.548, -16.176], [-6.415, 2.817, -16.19], [-14.088, 5.594, -16.05], [-1.615, 5.572, -16.038], [-12.496, 2.826, -15.93], [-3.22, 2.774, -15.929], [0.014, 2.768, -15.866], [-8.664, 0.992, -14.755], [-7.438, 4.632, -14.329], [-5.201, 1.679, -14.026], [-10.534, 1.729, -13.927], [-1.712, 1.724, -13.876], [-13.915, 1.744, -13.872], [-12.238, 5.387, -13.824], [-3.444, 5.373, -13.821], [0.028, 5.494, -13.768], [-7.829, 4.05, -11.961], [-9.937, 2.774, -11.82], [-5.79, 2.692, -11.824], [-1.905, 2.756, -11.715], [-13.81, 2.773, -11.701], [-3.844, 4.206, -11.735], [-11.883, 4.252, -11.718], [0.002, 4.268, -11.684], [-9.823, 1.385, -9.884], [-5.865, 1.35, -9.866], [-7.849, 5.567, -9.987], [-1.938, 1.412, -9.766], [-13.769, 1.426, -9.757], [-3.883, 5.619, -9.781], [-11.812, 5.662, -9.767], [0.009, 5.65, -9.715], [-5.91, 2.719, -7.9], [-9.798, 2.726, -7.897], [-1.965, 2.755, -7.816], [-13.746, 2.769, -7.81], [-7.855, 4.189, -7.94], [-11.767, 4.175, -7.846], [-3.939, 4.162, -7.843], [0.003, 4.179, -7.8], [-11.77, 0.053, -5.887], [-13.744, 1.39, -5.882], [-7.857, 0.033, -5.924], [-9.81, 1.398, -5.912], [-3.946, 0.049, -5.889], [-5.905, 1.396, -5.912], [0.002, 0.068, -5.865], [-1.973, 1.387, -5.881], [-11.791, 4.171, -3.931], [-13.756, 2.732, -3.931], [-7.861, 4.171, -3.931], [-9.826, 2.732, -3.931], [-3.93, 4.171, -3.931], [-5.896, 2.732, -3.931], [0.0, 4.171, -3.931], [-1.965, 2.732, -3.931], [-11.791, 0.049, -1.965], [-13.756, 1.39, -1.965], [-7.861, 0.049, -1.965], [-9.826, 1.39, -1.965], [-3.93, 0.049, -1.965], [-5.896, 1.39, -1.965], [0.0, 0.049, -1.965], [-1.965, 1.39, -1.965], [-11.791, 4.171, 0.0], [-13.756, 2.732, 0.0], [-7.861, 4.171, 0.0], [-9.826, 2.732, 0.0], [-3.93, 4.171, 0.0], [-5.896, 2.732, 0.0], [0.0, 4.171, 0.0], [-1.965, 2.732, 0.0], [-11.791, 0.049, 1.965], [-13.756, 1.39, 1.965], [-7.861, 0.049, 1.965], [-9.826, 1.39, 1.965], [-3.93, 0.049, 1.965], [-5.896, 1.39, 1.965], [0.0, 0.049, 1.965], [-1.965, 1.39, 1.965], [-11.791, 4.171, 3.931], [-13.756, 2.732, 3.931], [-7.861, 4.171, 3.931], [-9.826, 2.732, 3.931], [-3.93, 4.171, 3.931], [-5.896, 2.732, 3.931], [0.0, 4.171, 3.931], [-1.965, 2.732, 3.931], [-11.75, 0.051, 5.906], [-13.728, 1.382, 5.86], [-7.875, 0.01, 5.972], [-9.806, 1.414, 5.935], [-3.974, 0.052, 5.885], [-5.934, 1.394, 5.918], [0.014, 0.071, 5.858], [-1.977, 1.354, 5.84], [-15.712, 4.146, 7.766], [-3.951, 4.085, 7.782], [-11.758, 4.199, 7.895], [-13.72, 2.782, 7.757], [-1.955, 2.739, 7.732], [-7.871, 4.217, 8.052], [-5.954, 2.704, 7.923], [-9.8, 2.724, 7.957], [-15.711, 5.618, 9.658], [-3.893, 5.537, 9.673], [-1.954, 1.356, 9.623], [-13.809, 1.446, 9.675], [-11.817, 5.706, 9.829], [-5.853, 1.304, 9.857], [-9.863, 1.484, 9.99], [-7.949, 5.553, 10.214], [-14.068, 2.493, 11.744], [-0.066, 4.594, 11.874], [-1.913, 2.129, 11.802], [-3.903, 4.529, 11.912], [-4.9, 1.98, 11.886], [-12.237, 4.481, 11.925], [-10.093, 2.602, 12.206], [-8.292, 4.497, 12.447], [-14.128, 5.597, 13.904], [-1.671, 5.608, 13.9], [-0.081, 2.835, 13.947], [-10.71, 5.577, 14.062], [-3.346, 2.861, 14.023], [-12.427, 2.836, 14.038], [-4.958, 5.709, 14.079], [-6.652, 2.931, 14.166], [-12.492, 0.937, 15.179], [-0.08, 0.954, 15.194], [-14.164, 3.763, 15.218], [-3.284, 0.982, 15.251], [-1.681, 3.756, 15.251], [-4.948, 3.79, 15.265], [-11.016, 3.808, 15.339], [-6.44, 1.065, 15.354], [-9.52, 0.896, 15.53], [-7.923, 3.663, 15.593], [-0.068, 4.684, 16.534], [-14.198, 1.891, 16.522], [-1.666, 1.9, 16.563], [-3.284, 4.703, 16.569], [-12.661, 4.723, 16.598], [-11.079, 1.937, 16.617], [-7.993, 1.823, 16.675], [-6.378, 4.747, 16.661], [-9.488, 4.615, 16.678], [-4.807, 1.978, 16.646], [-3.187, 2.845, 17.984], [-1.639, 5.608, 17.926], [-6.359, 2.842, 18.027], [-4.781, 5.642, 18.01], [-9.527, 2.807, 18.04], [-7.95, 5.597, 18.053], [-12.68, 2.845, 17.967], [-11.112, 5.604, 17.995], [-0.08, 2.823, 17.926], [-14.255, 5.62, 17.951], [-6.357, 0.967, 19.383], [-4.775, 3.754, 19.368], [-9.532, 0.979, 19.37], [-7.932, 3.761, 19.371], [-12.678, 0.974, 19.344], [-11.11, 3.747, 19.382], [-0.075, 0.977, 19.341], [-14.238, 3.758, 19.325], [-3.203, 0.982, 19.343], [-1.648, 3.762, 19.342], [-4.765, 1.919, 20.684], [-3.207, 4.685, 20.674], [-7.944, 1.921, 20.683], [-6.354, 4.696, 20.674], [-11.119, 1.916, 20.674], [-9.514, 4.7, 20.672], [-14.244, 1.906, 20.666], [-12.695, 4.686, 20.661], [-1.644, 1.902, 20.652], [-0.083, 4.688, 20.659], [-7.938, 5.636, 21.986], [-6.352, 2.866, 21.981], [-11.119, 5.635, 21.964], [-9.542, 2.853, 21.975], [-14.251, 5.612, 22.011], [-12.697, 2.842, 22.002], [-1.642, 5.615, 22.019], [-0.097, 2.835, 22.01], [-4.772, 5.636, 21.988], [-3.176, 2.836, 22.022], [-6.349, 0.998, 23.352], [-4.777, 3.757, 23.373], [-9.533, 1.019, 23.335], [-7.939, 3.802, 23.31], [-12.71, 0.979, 23.376], [-11.117, 3.772, 23.358], [-0.082, 0.975, 23.444], [-14.247, 3.759, 23.429], [-3.18, 0.974, 23.389], [-1.638, 3.749, 23.447]]}}], "notes_on_the_results": {"notes": ["the chemical potentials given are in the middle of the range that the two crystals allow; the search could add or remove atoms at those, as if from a reservoir, and the interface energy includes what that gained; had the two crystals been their only source, with pure elements left over, the same cells would give about 2.7 J/m², or less if those elements reacted in turn"]}, "run_times": ["structure search with the learned potential PET-MAD, 6 runs (101 to 271 atoms): 391 to 957 s each on 16 vCPUs (AMD EPYC).", "r²SCAN relaxation in our DFT code (271 atoms): 830 s on 60 vCPUs (AMD EPYC).", "r²SCAN single point in our DFT code (271 atoms): 748 s on 60 vCPUs (AMD EPYC).", "r²SCAN relaxation in our DFT code, 3 runs (101 to 220 atoms): 82 to 444 s each on 16 vCPUs (AMD EPYC).", "r²SCAN single point in our DFT code, 2 runs (101 to 158 atoms): 107 to 218 s each on 16 vCPUs (AMD EPYC).", "r²SCAN single point in our DFT code (220 atoms): 271 s on 60 vCPUs (AMD EPYC)."]}